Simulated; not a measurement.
{"formula": "Tl2Pb2Te3", "space_group": "C2/m", "property": "orbital make-up of the electronic states", "method": {"name": "r²SCAN+rVV10, with Löwdin's projections of the states", "program": "our DFT code", "known_error": "In our tests on 61 crystals, our DFT code and VASP agreed within 0.05 eV on a centre and 1 point on a share nine times in ten, but another choice of orbitals often changes a share by 10 to 60% of itself, and typically moves a centre by 0.1 eV, or by 0.3 for an early metal's d and 0.7 for a metal's p."}, "notes": ["Our DFT code projects the states on free atoms' orbitals, made orthogonal by Löwdin's method, and our own script averages over energy, so counts and shares are approximate.", "A shell's centre is the mean energy of the middle 80% of its filled states, over all its element's atoms, and its marks are the means around their 10% and 90% points. Its count includes its share of the bonds, so a formally empty shell has one too.", "Energies are from the valence-band top, and states are counted down to −17 eV. A shell may have gaps between its marks, so its centre is a mean and needn't be a level. Weight in a distant band can pull a mark far out, and the centre too.", "The shares of the highest filled and the lowest empty state are means over any states that are degenerate with them. Those within 0.3 eV can differ, since a flatter band nearby can outweigh that state.", "The rest of the states lies in shells that aren't named, such as most elements' outer s, or in no orbital, as between the atoms.", "These states are calculated without spin–orbit coupling, which would split Pb 6p, Te 5p and Tl 6p, and could mix or swap the make-up of the band edges.", "The remaining notes are on the crystal's structure and ground state.", "The ground state's two gaps alone don't show whether spin–orbit coupling has inverted the bands.", "Without spin–orbit coupling, the gap in r²SCAN+rVV10 of a compound of Pb, Bi or Po can be far wider than the real one, as it is in PbTe and Bi₂Te₃.", "With spin–orbit coupling a gap in r²SCAN+rVV10 is usually too narrow, unless the bands are inverted, so it needn't be nearer the real one than the gap without."], "structure": {"cell": {"a": 15.307, "b": 4.617, "c": 6.982, "beta": 91.23}, "sites": [["Tl", "4i", 0.1034, 0, 0.4173], ["Pb", "4i", 0.3651, 0, 0.1368], ["Te", "2a", 0, 0, 0], ["Te", "4i", 0.2765, 0, 0.7513]], "relaxed_in": "r²SCAN+rVV10", "starting_structure": "a calculated one from the Alexandria database"}, "values": {"filled_shells": {"Tl 6s": {"electrons_per_atom": 1.8, "centre_eV": -5.11, "lower_mark_eV": -6.9, "upper_mark_eV": -1.1}, "Tl 6p": {"electrons_per_atom": 1.3, "centre_eV": null, "lower_mark_eV": null, "upper_mark_eV": -0.8}, "Pb 6s": {"electrons_per_atom": 1.9, "centre_eV": -7.75, "lower_mark_eV": -10.2, "upper_mark_eV": -2.8}, "Pb 6p": {"electrons_per_atom": 1.8, "centre_eV": null, "lower_mark_eV": null, "upper_mark_eV": -1.1}, "Te 5s": {"electrons_per_atom": 1.7, "centre_eV": -10.64, "lower_mark_eV": -11.8, "upper_mark_eV": -7.3}, "Te 5p": {"electrons_per_atom": 4.4, "centre_eV": -1.95, "lower_mark_eV": -5.2, "upper_mark_eV": -0.6}}, "shares_within_0.3_eV_of_the_valence_band_top_percent": {"Te 5p": 72, "Tl 6s": 13, "Tl 6p": 5, "Pb 6s": 5, "Pb 6p": 4, "the rest": 2}, "shares_within_0.3_eV_of_the_conduction_band_bottom_percent": {"Tl 6p": 37, "Pb 6p": 36, "Te 5p": 11, "Te 5s": 9, "Tl 6s": 3, "Pb 6s": 3, "the rest": 3}, "shares_of_the_highest_filled_state_percent": {"Te 5p": 74, "Tl 6s": 16, "Tl 6p": 3, "Pb 6s": 3, "Pb 6p": 2, "the rest": 1}, "shares_of_the_lowest_empty_state_percent": {"Pb 6p": 36, "Tl 6p": 35, "Te 5s": 16, "Te 5p": 6, "Pb 6s": 2, "Tl 6s": 2, "the rest": 2}}, "ground_state": {"method": "r²SCAN+rVV10", "program": "our DFT code", "energy_above_hull_meV_per_atom": 66, "magnetic_order": "none"}, "notes_on_the_results": {"notes": ["Part of Tl 6p lies far down, among the s bands, which pull its lower mark down to −11.0 eV, and can pull its centre too, which comes out at −3.55 eV, so neither is given as a value.", "Part of Pb 6p lies far down, among the s bands, which pull its lower mark down to −9.7 eV, and can pull its centre too, which comes out at −3.06 eV, so neither is given as a value."]}, "run_times": {"this_property": ["Our DFT code, r²SCAN+rVV10 single point with density of states (7 atoms, 245 k-points, 1,352-point k-mesh for the density of states): 21 s on 16 vCPUs (AMD EPYC)."]}}